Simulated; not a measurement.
{"step": "SiI2N(CH3)2* → N(CH3)2* + SiI2*", "face": "Mo₃Si(110)", "about": "Part of a network of reactions for the thermal atomic layer deposition of Mo3Si on itself. The slab was cut from the crystal at rev-vdW-DF2's lattice (a = 4.891 Å), and is 6.7 Å thick, with its lowest 44% of atoms held and Si outermost. In rev-vdW-DF2 it had the lowest surface energy of 15 endings of 5 low-index faces that aren't polar, each in its smallest cell, at chemical potentials midway between those of the film's equilibria with its two neighbouring solids. In rev-vdW-DF2's tests of this slab with Cl, CO and an adatom, a finer k-mesh than the energies' moved an energy of adsorption by up to 0.008 eV (0.5%), a wider cell (where the site was the same) by 0.005 eV (0.3%), and more held layers by 0.05 eV (3.1%), where the percentages are of those energies' mean size.", "method": "Plane-wave PAW DFT in our DFT code. rev-vdW-DF2 made the structures and vibrations, from starts that learned potentials proposed, and r²SCAN+rVV10, optB88-vdW and RPBE are single points on those structures. optB88-vdW is close kin to rev-vdW-DF2, so their agreement shows little, and RPBE has no dispersion, so it binds large fragments too weakly. A star marks what is adsorbed. Each fragment is alone in its cell on a clean face, where a film that grows is crowded and rough. Energies are electronic, with no zero-point energy unless they say so. The slab is Mo48Si24, with its lowest 32 atoms held, in a cell of 1.35 nm² by 25 Å, with a dipole correction. Its k-mesh is 2×2 shifted for structures and 3×3 shifted for energies, which are extrapolated from a Gaussian smearing of 0.2 eV. Each energy had a search for lower electronic states. rev-vdW-DF2's also tested for a magnet, and the other methods have spin only where it found one. Wavenumbers are with the slab held still, so by the reduced mass the stretch of a bond to one of its atoms is too low, by up to about half where that atom is much the lighter. Reactants and products are each at their lowest found, and apart, from runs that aren't among those timed here. Atoms count as bonded within 1.22 times the sum of their covalent radii plus 0.1 Å, and hollows of different stacking aren't told apart.", "search": "The learned potential PET-MAD began 18 scans and 40 guesses with the bonds half made, and refined the lowest, which it also tried at 24 other places. Another learned potential climbed from 32 copies of the lowest tops. DFT tried 2 of the lowest paths, and a lower one may exist. Moves between sites and conformers are taken to be faster than the step. One calculator jumped between all these structures, which is the likely cause of any warning on its trajectory's energy.", "known_errors": ["Against 15 barriers of small molecules on Ru, Rh, Ir and NiAl, derived from measurements (three are those of functionals that match molecular beams, one of them RPBE), the mean absolute error was 0.41 eV (46% of the mean size) in rev-vdW-DF2, 0.50 (55%) in r²SCAN+rVV10, 0.35 (39%) in optB88-vdW and 0.16 (18%) in RPBE. On average rev-vdW-DF2 put the 7 from the gas 0.56 eV (77%) too low, the 5 splittings on the surface 0.29 eV (31%) too low and the 3 recombinations 0.28 eV (22%) too high. In rev-vdW-DF2, 29 differences between them of over 0.2 eV (0.87 on average) were 58% off, and 86% had the right sign. So rev-vdW-DF2 missed our pass mark (0.2 eV and 25%, with differences under 50% off and 85% right in sign). RPBE met it. Trends between faces are barely tested. No measured case had a halogen, a precursor or a large ligand, or was on Mo or a silicide.", "A random 162 steps were searched again on PET-MAD alone, about three times as hard and from another seed. In rev-vdW-DF2 its top was over 0.1 eV lower (about 14% of a typical barrier) in 24, and that much higher in 11. Only 10 of the lower ones were converged saddles that lead to the products, and those were at most 0.5 eV lower.", "As a test of the program alone, VASP made r²SCAN+rVV10 single points on the same structures for 1099 steps of smaller fragments without spin. Its barriers differed from our DFT code's by a mean 0.004 eV (0.6% of their mean size), and by at most 0.03."], "outcome": "The top is a saddle that was converged on DFT's forces, with a negative curvature along its mode. DFT relaxations from its two sides gave the structures before and after it. Those could stop at 0.05 eV/Å, so either may be a shelf and no true minimum.", "top_above_the_reactants_eV": {"rev-vdW-DF2": 0.75, "r²SCAN+rVV10": 0.75, "optB88-vdW": 0.78, "RPBE": 0.86, "range": "0.11 eV, 14% of their mean size (0.03 eV without RPBE)"}, "reaction_energy_eV": {"rev-vdW-DF2": 0.17, "r²SCAN+rVV10": 0.32, "optB88-vdW": 0.23, "RPBE": 0.49, "range": "0.32 eV, 106% of their mean size (0.15 eV without RPBE)", "signs": "agree"}, "rates": {"about": "By transition-state theory, at kT/h over the highest in free energy of the top and the two sides, with no tunnelling, diffusion or count of equivalent paths. Where two fragments meet, a constant is per site, and is to be multiplied by both coverages. The adsorbate's atoms vibrate harmonically on a rigid slab, with imaginary modes and those under 50 cm⁻¹ raised to that, which understates the entropy of what is loosely bound.", "°C": [200, 300, 400], "forward": {"rev-vdW-DF2_zero_point_change_to_the_top_eV": -0.02, "rev-vdW-DF2_prefactor_over_the_top_at_300_°C_per_s": "3.8e+11", "log10_rate_constant_per_s": {"rev-vdW-DF2": [3.8, 5.2, 6.1], "r²SCAN+rVV10": [3.8, 5.2, 6.1], "optB88-vdW": [3.5, 4.9, 5.9], "RPBE": [2.6, 4.2, 5.3], "range": [1.2, 1.0, 0.8], "range_without_RPBE": [0.3, 0.3, 0.2]}}, "backward": {"rev-vdW-DF2_zero_point_change_to_the_top_eV": -0.01, "rev-vdW-DF2_prefactor_over_the_top_at_300_°C_per_s": "2.9e+12", "log10_rate_constant_per_s": {"rev-vdW-DF2": [6.4, 7.5, 8.2], "r²SCAN+rVV10": [8.0, 8.8, 9.3], "optB88-vdW": [6.7, 7.7, 8.4], "RPBE": [8.6, 9.3, 9.8], "range": [2.2, 1.8, 1.6], "range_without_RPBE": [1.6, 1.3, 1.1]}}}, "in_rev-vdW-DF2": {"apart": {"SiI2N(CH3)2*": "Si to 1 Mo; I to 1 Mo (×2)", "N(CH3)2*": "N to 1 Mo and 1 Si", "SiI2*": "I to 1 Mo (×2); Si to 1 Mo and 1 Si"}, "along_the_path": {"before": {"eV_against_the_top_on_the_structures_mesh": -0.55, "parting_N5–Si10_Å": 1.92, "bonded": "N to 1 Si; Si to 1 Mo and 1 Si; I to 1 Mo"}, "top": {"eV_against_the_top_on_the_structures_mesh": 0.0, "parting_N5–Si10_Å": 2.73, "bonded": "N to 1 Si; Si to 2 Mo and 1 Si; I to 1 Mo"}, "after": {"eV_against_the_top_on_the_structures_mesh": -0.16, "parting_N5–Si10_Å": 3.57, "bonded": "N to 1 Si; Si to 1 Mo and 1 Si; I to 1 Mo"}}, "at_the_top": {"bonds_to_the_slab_Å": {"N5–Si(s)": [1.81], "Si10–Mo(s)": [2.44, 3.17], "Si10–Si(s)": [2.56], "I11–Mo(s)": [2.97]}, "own_bonds_Å": {"C1–N5": 1.46, "N5–C6": 1.46, "Si10–I11": 2.6, "Si10–I12": 2.52}, "bader_charge_e": -0.82, "bader_charges_e": {"C1": 0.32, "N5": -1.36, "C6": 0.32, "Si10": 0.66, "I11": -0.36, "I12": -0.43}, "work_function_eV": {"clean": 4.7, "with_it": 4.59}, "d_band_centre_of_the_bonded_atoms_when_clean_eV": -0.28, "largest_move_of_a_slab_atom_Å": 0.18, "wavenumbers_cm-1": "129i 23 31 52 59 78 83 104 117 150 227 255 270 286 289 335 384 511 912 1026 1061 1110 1132 1211 1375 1399 1405 1418 1425 1440 2839 2853 2922 2943 2964 2999", "structure_Å": "C1 0.00 0.00 2.59; H2 0.00 -1.03 2.19; H3 -0.20 -0.06 3.68; H4 1.01 0.43 2.44; N5 -1.02 0.81 1.94; C6 -1.04 2.17 2.48; H7 -0.09 2.70 2.27; H8 -1.19 2.13 3.57; H9 -1.87 2.74 2.03; Si10 -3.70 0.37 1.68; I11 -3.02 -2.03 2.41; I12 -4.70 1.27 3.82; Si(s) -1.21 0.55 0.16; Mo(s) -2.76 -1.69 -0.53; Mo(s) -3.59 1.36 -0.54; Si(s) -5.21 -0.82 -0.01"}}, "run_times": ["a search for a fragment's poses with the learned potential PET-MAD (84 atoms): 661 s on 16 vCPUs (AMD EPYC).", "a search for a step's saddles with the learned potential PET-MAD (84 atoms): 1,446 s on 16 vCPUs (Intel Xeon).", "rev-vdW-DF2 search for a saddle and its ends in our DFT code, with the learned potential PET-MAD choosing the steps (84 atoms): 493 s on 16 vCPUs (AMD EPYC).", "rev-vdW-DF2 relaxation of a slab in our DFT code (72 atoms): 31 s on 16 vCPUs (AMD EPYC).", "rev-vdW-DF2 single point on a slab in our DFT code, with a search for lower electronic states, 3 runs (72 to 84 atoms): 15 to 392 s each on 16 vCPUs (AMD EPYC).", "r²SCAN+rVV10 single point on a slab in our DFT code, with a search for lower electronic states, 2 runs (72 to 84 atoms): 108 to 569 s each on 16 vCPUs (AMD EPYC, Intel Xeon).", "optB88-vdW single point on a slab in our DFT code, with a search for lower electronic states, 2 runs (72 to 84 atoms): 43 to 118 s each on 16 vCPUs (AMD EPYC).", "RPBE single point on a slab in our DFT code, with a search for lower electronic states, 2 runs (72 to 84 atoms): 35 to 43 s each on 16 vCPUs (AMD EPYC).", "searches for saddles and their ends with a learned potential, and not DFT (84 atoms): 26 s on one shared H100.", "rev-vdW-DF2 force constants of an adsorbate by finite differences in our DFT code, 2 runs (84 atoms): 583 to 1,466 s each on 16 vCPUs (AMD EPYC)."]}